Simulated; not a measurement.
{"title": "The residual resistivity of NiSi (MnP type) with W on sites of Ni, 6.2 for each 100 of all its sites, which is 12% of its Ni sites", "composition, at.%": {"Ni": 43.8, "Si": 50.0, "W": 6.2}, "the perfect crystal": "NiSi (MnP type), Pnma (62)", "series": ["The residual resistivity of NiSi (MnP type) with W on sites of Ni", "The residual resistivity of NiSi (MnP type) with defects, about 6 for each 100 of all the crystal's sites", "The residual resistivity of silicides with W on sites of the other element, about 6 for each 100 of all the crystal's sites"], "method": "The Kubo–Greenwood formula, summed by our own script on the levels and velocities of plane-wave PAW DFT in VASP 6.6.1, in r²SCAN, PBEsol and LDA, all on structures that PBEsol relaxed at 400 eV on 2×2×2 k-points. Each method has one self-consistent run on each cell, on 8 other inequivalent k-points, at 400 eV, with a Gaussian smearing of 0.1 eV and the PBE PAW datasets Si, Ni and W. These cells have no spin, since PBEsol, begun with parallel moments, had kept none over 0.15 μB by the end of its relaxation, though its iterations can lose weak ones. A periodic cell conducts perfectly by itself, so each one's conductivity, as a mean over directions, was summed with an added scattering rate η of 0.1 to 0.5 eV (a Lorentzian's half width), and fitted to 1/(ρ + aη) + cη. The result is the cells' mean ρ, and the extrapolation is our own. The atoms are at rest, so it leaves out phonons, as well as grain boundaries, surfaces, spin–orbit coupling and localisation beyond the cell.", "structures found by": "Three supercells of different shapes each had 96 Ni and 96 Si sites. In each, 12 random Ni atoms were replaced by W. Each cell was shaken and relaxed on the learned potential PET-MAD, and PBEsol then relaxed its atoms and its cell. The disorder is frozen in, and wasn't annealed. We didn't calculate whether the crystal would hold so much, or would hold it in this form, so a real film may instead have other defects, clusters or a second phase.", "our tests": "We compared about 680 of our results with about 3 defects for each 100 sites, in PBEsol, with the dilute limit by another method and program, which they needn't match exactly. In hosts with ample carriers, about 530 defects with no spin gave a median of 0.99 times that limit, with four fifths between 0.78 and 1.22 times, and all between 0.3 and 2.5. Another 70 weak scatterers, whose limit is under 5 µΩ·cm, gave 0.8 to 2.3 times, and 34 that were run with spin 0.2 to 1.9. In semimetals and other hosts with few carriers, 46 gave 0.1 to 3.3 times. That leaves out the cases that we call unresolved and ten whose guests lay in another place, and no larger amount was compared. The functionals share these errors, so their spread is no bound on them.", "lab check": "This method narrowly passed its lab check on crystals. r²SCAN (or PBEsol, for three with moments) was off by a factor of 1.32 on average, where our limit for passing is 1.35, against the measured residual resistivities of 21 crystals with 2 to 26% of vacancies or solutes. It gave 0.6 to 1.3 times the measured value, but 3.5 times for one nitride whose perfect crystal is unstable. It put in the right order all ten pairs that differ only in amount, and whose measured values differ by over 20%. None had interstitials or exchanged atoms, and none was of NiAl, TiN, Ru, Mo, Rh or Ir.", "doubts": ["Some of these results are doubtful; see the notes after them."], "results": {"r²SCAN": {"the residual resistivity, in µΩ·cm": 148, "the same from each cell alone, µΩ·cm": [154, 149, 141], "the same from η of 0.2 to 0.6 eV, µΩ·cm": 151, "the same for the perfect crystal, which should give zero, µΩ·cm": 0.9, "states at the Fermi level, per eV and atom": 0.31, "the perfect crystal's states there": 0.26}, "PBEsol": {"the residual resistivity, in µΩ·cm": 147, "the same from each cell alone, µΩ·cm": [152, 149, 142], "the same from η of 0.2 to 0.6 eV, µΩ·cm": 151, "the same for the perfect crystal, which should give zero, µΩ·cm": 1.0, "states at the Fermi level, per eV and atom": 0.34, "the perfect crystal's states there": 0.27}, "LDA": {"the residual resistivity, in µΩ·cm": 147, "the same from each cell alone, µΩ·cm": [151, 148, 141], "the same from η of 0.2 to 0.6 eV, µΩ·cm": 150, "the same for the perfect crystal, which should give zero, µΩ·cm": 0.9, "states at the Fermi level, per eV and atom": 0.34, "the perfect crystal's states there": 0.27}}, "the methods' range, as % of their mean": 1, "the resistivity over the number of defects for each 100 of all the sites, µΩ·cm": {"r²SCAN": 24, "PBEsol": 24, "LDA": 24}, "each element's rough share of the states at the Fermi level within the atoms' spheres, in r²SCAN, %": {"Ni": 66, "Si": 15, "W": 19}, "the relaxed cells, in PBEsol": {"density, g/cm³": 6.92, "the perfect crystal's density, g/cm³": 6.09, "swelling over the perfect crystal with as many sites, % by volume (unsure by 0.5 points or more)": 3.8, "the largest principal strain of any cell against the perfect crystal, at equal volumes, % (unsure by up to 2 points)": 5.2, "rms move of the atoms from their sites, Å": 0.15, "shortest and typical distance from an atom of the first element to the nearest of the second, Å": {"W–W": [2.53, 3.39], "W–Ni": [2.59, 2.69], "W–Si": [2.37, 2.42], "Ni–Ni": [2.48, 2.65], "Ni–Si": [2.2, 2.27], "Si–Si": [2.41, 2.59]}}, "the first cell": {"vectors, Å": [[-0.045, 6.424, -11.523], [-10.649, -6.411, -5.794], [-10.594, 6.401, 5.707]], "atoms, Å": [["Si", -14.92, 0.74, -5.32], ["Si", -14.21, 2.35, -2.37], ["Si", -11.54, 2.34, -0.55], ["Si", -12.26, 0.79, -3.33], ["Si", -15.02, 0.65, 0.41], ["Si", -14.33, 8.8, -8.23], ["Si", -11.7, 8.82, -6.23], ["Si", -12.35, 7.23, -9.06], ["Si", -14.89, 4.0, -11.16], ["Si", -14.18, 5.6, -8.24], ["Si", -11.62, 5.6, -6.28], ["Si", -12.3, 4.0, -9.2], ["Si", -14.91, 3.95, -5.32], ["Si", -14.24, 5.64, -2.56], ["Si", -11.48, 5.53, -0.58], ["Si", -12.39, 3.88, -3.36], ["Si", -15.09, 4.05, 0.22], ["Si", -3.73, -0.94, -2.58], ["Si", -11.51, 11.89, -6.23], ["Si", -12.33, 3.85, 2.53], ["Si", -14.94, 7.22, -5.34], ["Si", -3.76, 2.46, -8.22], ["Si", -1.0, 2.54, -6.13], ["Si", -12.47, 7.35, -3.37], ["Si", -9.73, -2.32, -5.44], ["Si", -8.9, -0.78, -2.43], ["Si", -6.38, 5.66, -11.99], ["Si", -7.04, -2.4, -3.18], ["Si", -9.7, 0.76, -11.13], ["Si", -8.97, 2.4, -8.25], ["Si", -6.34, 2.5, -6.3], ["Si", -7.04, 0.81, -9.07], ["Si", -9.61, 0.82, -5.33], ["Si", -8.88, 2.44, -2.6], ["Si", -6.12, 2.28, -0.54], ["Si", -7.02, 0.8, -3.44], ["Si", -9.64, 0.82, 0.35], ["Si", -8.94, 8.82, -8.23], ["Si", -6.3, 8.8, -6.33], ["Si", -7.11, 7.16, -9.04], ["Si", -9.69, 4.0, -11.09], ["Si", -9.03, 5.63, -8.27], ["Si", -6.34, 5.67, -6.22], ["Si", -7.04, 4.07, -9.18], ["Si", -9.65, 4.06, -5.44], ["Si", -8.89, 5.67, -2.41], ["Si", -6.22, 5.8, -0.44], ["Si", -7.05, 4.11, -3.34], ["Si", -9.72, 4.05, 0.49], ["Si", -8.9, 5.55, 3.27], ["Si", -16.85, 5.49, -11.88], ["Si", -7.07, 4.08, 2.35], ["Si", -9.71, 7.21, -5.46], ["Si", -8.98, 8.81, -2.62], ["Si", -16.84, 2.26, -6.01], ["Si", -6.97, 7.32, -3.33], ["Si", -9.74, 7.27, 0.3], ["Si", -19.53, 2.4, -2.5], ["Si", -16.69, 2.46, -0.61], ["Si", -17.58, 0.78, -3.33], ["Si", -9.66, 10.35, -5.37], ["Si", -19.64, 5.57, -8.33], ["Si", -16.82, 5.66, -6.08], ["Si", -17.76, 3.96, -9.29], ["Si", -4.58, 0.83, -5.27], ["Si", -3.77, 2.52, -2.54], ["Si", -11.51, -3.9, -6.3], ["Si", -2.3, 0.81, -3.87], ["Si", -4.2, 0.8, 0.3], ["Si", -14.19, 2.44, -13.97], ["Si", -11.58, 2.39, -12.01], ["Si", -12.34, 0.8, -14.92], ["Si", -4.48, 4.09, -11.08], ["Si", -3.63, 5.64, -8.29], ["Si", -11.64, -0.8, -11.97], ["Si", -1.74, 3.97, -9.05], ["Si", -4.47, 4.16, -5.44], ["Si", -14.33, -0.73, -8.27], ["Si", -11.61, -0.75, -6.19], ["Si", -12.44, -2.2, -9.08], ["Si", -14.95, -2.37, -5.47], ["Si", -14.21, -0.89, -2.54], ["Si", -11.55, 5.65, -12.02], ["Si", -12.25, -2.37, -3.34], ["Si", -15.02, 0.83, -11.23], ["Si", -14.14, 2.36, -8.36], ["Si", -11.57, 2.38, -6.24], ["Si", -12.3, 0.78, -9.11], ["Si", -9.85, -5.7, -5.18], ["Si", -8.96, 2.31, -13.89], ["Si", -6.36, 2.33, -11.99], ["Si", -17.59, 7.14, -9.09], ["Si", -9.77, -2.46, -10.99], ["Si", -8.89, -0.79, -8.23], ["Si", -6.38, -0.84, -6.25], ["Si", -17.61, 3.97, -3.47], ["Ni", -15.83, 0.66, -1.82], ["Ni", -13.29, 2.3, -4.71], ["Ni", -10.64, 2.49, -4.06], ["Ni", -13.24, 0.63, -1.18], ["Ni", -15.89, 7.11, -7.57], ["Ni", -10.63, 2.37, 1.75], ["Ni", -13.27, 7.2, -6.87], ["Ni", -13.26, 5.69, -10.47], ["Ni", -10.68, 5.64, -9.8], ["Ni", -13.2, 3.94, -6.95], ["Ni", -15.9, 4.07, -1.95], ["Ni", -13.36, 5.58, -4.73], ["Ni", -13.23, 4.11, -1.25], ["Ni", -5.37, 4.0, -13.27], ["Ni", -13.38, 5.23, 0.98], ["Ni", -13.33, 10.5, -6.88], ["Ni", -5.38, 0.79, -7.53], ["Ni", -13.42, 8.93, -4.76], ["Ni", -10.72, 8.73, -4.07], ["Ni", -10.57, 4.0, -13.32], ["Ni", -8.04, -0.94, -4.68], ["Ni", -5.47, -0.87, -4.02], ["Ni", -7.98, 4.0, -12.56], ["Ni", -10.59, 0.75, -7.58], ["Ni", -8.03, 2.37, -10.45], ["Ni", -5.43, 2.42, -9.77], ["Ni", -7.94, 0.84, -6.87], ["Ni", -10.51, 0.83, -1.89], ["Ni", -8.0, 2.48, -4.77], ["Ni", -5.45, 2.54, -4.06], ["Ni", -7.9, 0.93, -1.17], ["Ni", -10.64, 7.27, -7.62], ["Ni", -8.05, 2.3, 1.13], ["Ni", -8.0, 7.17, -6.9], ["Ni", -10.63, 3.98, -7.65], ["Ni", -8.08, 5.65, -10.49], ["Ni", -5.38, 5.79, -9.8], ["Ni", -7.99, 4.07, -6.95], ["Ni", -10.53, 3.88, -1.83], ["Ni", -8.0, 5.72, -4.69], ["Ni", -5.41, 5.71, -4.01], ["Ni", -10.6, 10.27, -7.56], ["Ni", -8.04, 5.79, 1.06], ["Ni", -15.95, -0.91, -4.03], ["Ni", -7.93, 10.49, -6.88], ["Ni", -10.61, 7.36, -1.86], ["Ni", -8.02, 8.74, -4.83], ["Ni", -15.94, 2.42, -9.89], ["Ni", -7.94, 7.33, -1.13], ["Ni", -21.01, 0.74, -1.65], ["Ni", -18.68, 2.29, -4.7], ["Ni", -15.89, 2.34, -3.91], ["Ni", -10.62, 10.41, -1.82], ["Ni", -18.72, 5.64, -10.45], ["Ni", -15.94, 5.48, -9.75], ["Ni", -5.29, 0.7, -1.93], ["Ni", -2.89, 2.75, -4.73], ["Ni", -5.28, 7.15, -7.58], ["Ni", -13.21, -3.96, -4.71], ["Ni", -10.67, -3.94, -3.98], ["Ni", -13.24, 0.79, -12.69], ["Ni", -5.37, 4.13, -7.64], ["Ni", -2.7, 5.55, -10.46], ["Ni", -10.79, -0.91, -15.48], ["Ni", -2.67, 4.03, -6.91], ["Ni", -5.26, 4.12, -1.85], ["Ni", -13.41, -0.72, -10.52], ["Ni", -10.68, -0.79, -9.74], ["Ni", -13.29, -2.39, -6.93], ["Ni", -15.93, 4.05, -13.34], ["Ni", -13.27, -0.8, -4.71], ["Ni", -10.62, -0.77, -3.98], ["Ni", -13.18, 4.04, -12.64], ["Ni", -15.85, 0.97, -7.61], ["Ni", -13.29, 2.32, -10.53], ["Ni", -10.66, 2.37, -9.79], ["Ni", -13.23, 0.81, -6.9], ["Ni", -10.66, 0.78, -13.35], ["Ni", -16.02, 2.44, 1.7], ["Ni", -7.97, 0.62, -12.58], ["Ni", -10.62, -2.2, -7.57], ["Ni", -8.06, -0.76, -10.4], ["Ni", -15.94, 5.64, -3.98], ["Ni", -7.92, -2.45, -6.94], ["W", -13.4, 2.37, 0.92], ["W", -15.96, 3.91, -7.62], ["W", -10.76, 5.63, -3.91], ["W", -10.88, 5.77, 1.91], ["W", -13.25, 7.21, -0.99], ["W", -5.35, 2.4, 1.8], ["W", -7.81, 3.97, -0.96], ["W", -18.46, 0.78, -0.98], ["W", -18.5, 3.97, -6.86], ["W", -0.31, 2.28, -3.71], ["W", -2.41, 0.78, -1.4], ["W", -8.04, -4.01, -4.74]]}, "notes_on_the_results": {"doubts": ["A cell changed its shape by 5%, which a film's surroundings might not allow."]}, "run_times": ["relaxations with the learned potential PET-MAD, and not DFT, 4 runs (192 atoms): 31 to 40 s each on 4 vCPUs (AMD EPYC, Intel Xeon).", "PBEsol test for moments, in VASP, 4 runs (192 atoms): 892 to 1,830 s each on 32 vCPUs (AMD EPYC).", "PBEsol relaxation, in VASP, 6 runs (192 atoms): 676 to 4,365 s each on 32 vCPUs (AMD EPYC, Intel Xeon).", "r²SCAN single point with optical matrix elements, in VASP, 6 runs (192 atoms): 1,381 to 3,278 s each on 32 vCPUs (AMD EPYC, Intel Xeon).", "PBEsol single point with optical matrix elements, in VASP, 6 runs (192 atoms): 1,241 to 3,074 s each on 32 vCPUs (AMD EPYC, Intel Xeon).", "LDA single point with optical matrix elements, in VASP, 6 runs (192 atoms): 884 to 2,167 s each on 32 vCPUs (AMD EPYC, Intel Xeon)."]}